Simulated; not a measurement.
{"formula": "TiNiIrGa", "space_group": "I-4m2", "property": "Bader charges", "method": {"name": "r²SCAN, with Bader's analysis of the density", "program": "our DFT code", "known_error": "In our tests on over 100 crystals, our DFT code's and VASP's mean charges of an element differed by 0.01 e in the median, and by about 0.3 e at most, in perchlorates, where our DFT code's match a calculation with all the electrons."}, "notes": ["A Bader charge is not an oxidation state: in a salt it's usually smaller, and in an alloy it also counts how the atoms share the space.", "Our own script averages the atoms' charges, and gives any maximum of the density on a bond between two like atoms of a non-metal or metalloid to those atoms.", "Electrons between the atoms, as in an electride, count as an atom's unless the density has a maximum there.", "The values leave out spin–orbit coupling."], "values": {"mean_charges_e": {"Ti": 1.49, "Ni": -0.29, "Ir": -1.49, "Ga": 0.3}, "mean_basin_volumes_Å3": {"Ti": 9.0, "Ni": 12.4, "Ir": 20.3, "Ga": 12.1}}, "structure": {"cell": {"a": 3.888, "c": 7.114}, "sites": [["Ti", "2a", 0, 0, 0], ["Ni", "2c", 0, 0.5, 0.25], ["Ir", "2d", 0, 0.5, 0.75], ["Ga", "2b", 0, 0, 0.5]], "relaxed_in": "r²SCAN", "starting_structure": "a calculated one from the Alexandria database"}, "ground_state": {"method": "r²SCAN", "program": "our DFT code", "energy_above_hull_meV_per_atom": 0, "magnetic_order": "none"}, "run_times": {"this_property": ["Our DFT code, r²SCAN single point with Bader charges (4 atoms, 3,888 k-points): 33 s on 4 vCPUs (AMD EPYC)."]}}